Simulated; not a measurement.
{"formula": "Rb6BaI8", "space_group": "Fm-3m", "property": "Bader charges", "method": {"name": "r²SCAN+rVV10, with Bader's analysis of the density", "program": "our DFT code", "known_error": "In our tests on over 100 crystals, our DFT code's and VASP's mean charges of an element differed by 0.01 e in the median, and by about 0.3 e at most, in perchlorates, where our DFT code's match a calculation with all the electrons."}, "notes": ["A Bader charge is not an oxidation state: in a salt it's usually smaller, and in an alloy it also counts how the atoms share the space.", "Our own script averages the atoms' charges, and gives any maximum of the density on a bond between two like atoms of a non-metal or metalloid to those atoms.", "The values leave out spin–orbit coupling.", "The remaining notes are on the crystal's structure and ground state.", "The gap of a halide in r²SCAN+rVV10 is typically 25 to 35% too narrow, by our tests.", "With spin–orbit coupling a gap in r²SCAN+rVV10 is usually too narrow, so it needn't be nearer the real one than the gap without."], "structure": {"cell": {"a": 14.595}, "sites": [["Rb", "24d", 0, 0.25, 0.25], ["Ba", "4a", 0, 0, 0], ["I", "8c", 0.25, 0.25, 0.25], ["I", "24e", 0.2358, 0, 0]], "relaxed_in": "r²SCAN+rVV10", "starting_structure": "a calculated one from the Alexandria database"}, "values": {"mean_charges_e": {"Rb": 0.83, "Ba": 1.5, "I": -0.81}, "mean_basin_volumes_Å3": {"Rb": 30.8, "Ba": 29.4, "I": 62.6}}, "ground_state": {"method": "r²SCAN+rVV10", "program": "our DFT code", "energy_above_hull_meV_per_atom": 27, "magnetic_order": "none"}, "notes_on_the_results": {"notes": ["The basins leave out 8% of the cell, where the density is under 0.001 electrons per bohr³."]}, "run_times": {"this_property": ["Our DFT code, r²SCAN+rVV10 single point with Bader charges (15 atoms, 4×4×4 k-mesh): 24 s on 4 vCPUs (AMD EPYC)."]}}